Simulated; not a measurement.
{"step": "CHNH* → HCN* + H*", "face": "ε-TaN(10-11)", "about": "Part of a network of reactions for the thermal atomic layer deposition of TaN on itself. The slab was cut from the crystal at rev-vdW-DF2's lattice (a = 5.210, c = 2.913 Å), and is 9.2 Å thick, with its lowest 58% of atoms held and N outermost. In rev-vdW-DF2 it had the lowest surface energy of 12 endings with the film's own formula, of 4 low-index faces that aren't polar, each in its smallest cell. In rev-vdW-DF2's tests of this slab with Cl, CO and an adatom, a finer k-mesh than the energies' moved an energy of adsorption by up to 0.02 eV (0.7%), a wider cell (where the site was the same) by 0.006 eV (0.3%), and more held layers by 0.03 eV (1.1%), where the percentages are of those energies' mean size. Vibrations are taken on a rigid slab, so by the reduced mass the stretch of a bond to one of its N, other than H's, can be a quarter or more too low. The film is taken to be this form of the crystal, though it may grow in another, or be amorphous.", "method": "Plane-wave PAW DFT in our DFT code. rev-vdW-DF2 made the structures and vibrations, from starts that learned potentials proposed, and r²SCAN+rVV10, optB88-vdW and RPBE are single points on those structures. optB88-vdW is close kin to rev-vdW-DF2, so their agreement shows little, and RPBE has no dispersion, so it binds large fragments too weakly. A star marks what is adsorbed. Each fragment is alone in its cell on a clean face, where a film that grows is crowded and rough. Energies are electronic, with no zero-point energy unless they say so. The slab is Ta48N48, with its lowest 56 atoms held, in a cell of 1.12 nm² by 25 Å, with a dipole correction. Its k-mesh is 2×2 shifted for structures and 3×3 shifted for energies, which are extrapolated from a Gaussian smearing of 0.2 eV. Each energy had a search for lower electronic states. rev-vdW-DF2's also tested for a magnet, and the other methods have spin only where it found one. Wavenumbers are with the slab held still, so by the reduced mass the stretch of a bond to one of its atoms is too low, by up to about half where that atom is much the lighter. Reactants and products are each at their lowest found, and apart, from runs that aren't among those timed here. Atoms count as bonded within 1.22 times the sum of their covalent radii plus 0.1 Å, and hollows of different stacking aren't told apart.", "search": "The learned potential PET-MAD began 18 scans and 40 guesses with the bonds half made, and refined the lowest, which it also tried at 24 other places. Another learned potential climbed from 32 copies of the lowest tops. DFT tried 2 of the lowest paths, and a lower one may exist. Moves between sites and conformers are taken to be faster than the step. One calculator jumped between all these structures, which is the likely cause of any warning on its trajectory's energy.", "known_errors": ["Against 15 barriers of small molecules on Ru, Rh, Ir and NiAl, derived from measurements (three are those of functionals that match molecular beams, one of them RPBE), the mean absolute error was 0.41 eV (46% of the mean size) in rev-vdW-DF2, 0.50 (55%) in r²SCAN+rVV10, 0.35 (39%) in optB88-vdW and 0.16 (18%) in RPBE. On average rev-vdW-DF2 put the 7 from the gas 0.56 eV (77%) too low, the 5 splittings on the surface 0.29 eV (31%) too low and the 3 recombinations 0.28 eV (22%) too high. In rev-vdW-DF2, 29 differences between them of over 0.2 eV (0.87 on average) were 58% off, and 86% had the right sign. So rev-vdW-DF2 missed our pass mark (0.2 eV and 25%, with differences under 50% off and 85% right in sign). RPBE met it. Trends between faces are barely tested. No measured case had a halogen, a precursor or a large ligand, or was on Mo or a silicide.", "A random 162 steps were searched again on PET-MAD alone, about three times as hard and from another seed. In rev-vdW-DF2 its top was over 0.1 eV lower (about 14% of a typical barrier) in 24, and that much higher in 11. Only 10 of the lower ones were converged saddles that lead to the products, and those were at most 0.5 eV lower.", "As a test of the program alone, VASP made r²SCAN+rVV10 single points on the same structures for 1099 steps of smaller fragments without spin. Its barriers differed from our DFT code's by a mean 0.004 eV (0.6% of their mean size), and by at most 0.03."], "outcome": "The top is a saddle that was converged on DFT's forces, with a negative curvature along its mode. DFT relaxations from its two sides gave the structures before and after it. Those could stop at 0.05 eV/Å, so either may be a shelf and no true minimum.", "top_above_the_reactants_eV": {"rev-vdW-DF2": 1.15, "r²SCAN+rVV10": 1.21, "optB88-vdW": 1.22, "RPBE": 1.15, "range": "0.07 eV, 6% of their mean size (0.07 eV without RPBE)"}, "reaction_energy_eV": {"rev-vdW-DF2": -0.45, "r²SCAN+rVV10": -0.49, "optB88-vdW": -0.46, "RPBE": -0.34, "range": "0.15 eV, 34% of their mean size (0.04 eV without RPBE)", "signs": "agree"}, "rates": {"about": "By transition-state theory, at kT/h over the highest in free energy of the top and the two sides, with no tunnelling, diffusion or count of equivalent paths. Where two fragments meet, a constant is per site, and is to be multiplied by both coverages. The adsorbate's atoms vibrate harmonically on a rigid slab, with imaginary modes and those under 50 cm⁻¹ raised to that, which understates the entropy of what is loosely bound.", "°C": [200, 300, 400], "forward": {"rev-vdW-DF2_zero_point_change_to_the_top_eV": -0.16, "rev-vdW-DF2_prefactor_over_the_top_at_300_°C_per_s": "7.3e+12", "log10_rate_constant_per_s": {"rev-vdW-DF2": [2.3, 4.2, 5.5], "r²SCAN+rVV10": [1.6, 3.6, 5.0], "optB88-vdW": [1.6, 3.6, 5.0], "RPBE": [2.2, 4.1, 5.5], "range": [0.7, 0.6, 0.5], "range_without_RPBE": [0.7, 0.6, 0.5]}}, "backward": {"rev-vdW-DF2_zero_point_change_to_the_top_eV": -0.04, "rev-vdW-DF2_prefactor_over_the_top_at_300_°C_per_s": "8.7e+12", "log10_rate_constant_per_s": {"rev-vdW-DF2": [-3.8, -0.8, 1.3], "r²SCAN+rVV10": [-4.8, -1.7, 0.5], "optB88-vdW": [-4.5, -1.4, 0.8], "RPBE": [-2.6, 0.2, 2.1], "range": [2.2, 1.9, 1.6], "range_without_RPBE": [1.0, 0.9, 0.8]}}}, "in_rev-vdW-DF2": {"apart": {"CHNH*": "C to 3 Ta; N to 2 Ta", "HCN*": "C to 3 Ta; N to 3 Ta", "H*": "H to 2 Ta"}, "along_the_path": {"before": {"eV_against_the_top_on_the_structures_mesh": -1.16, "parting_N3–H4_Å": 1.02, "bonded": "C to 3 Ta; N to 2 Ta"}, "top": {"eV_against_the_top_on_the_structures_mesh": 0.0, "parting_N3–H4_Å": 1.34, "bonded": "C to 3 Ta; N to 2 Ta; H to 1 N and 1 Ta"}, "after": {"eV_against_the_top_on_the_structures_mesh": -0.77, "parting_N3–H4_Å": 2.46, "bonded": "C to 3 Ta; N to 2 Ta; H to 1 N"}}, "at_the_top": {"bonds_to_the_slab_Å": {"C1–Ta(s)": [2.3, 2.39, 2.46], "N3–Ta(s)": [2.06, 2.23], "H4–N(s)": [1.33], "H4–Ta(s)": [2.1]}, "own_bonds_Å": {"C1–H2": 1.1, "C1–N3": 1.41, "N3–H4": 1.34}, "bader_charge_e": -1.08, "bader_charges_e": {"C1": -0.35, "H2": 0.05, "N3": -1.26, "H4": 0.47}, "work_function_eV": {"clean": 4.28, "with_it": 4.25}, "d_band_centre_of_the_bonded_atoms_when_clean_eV": 0.94, "largest_move_of_a_slab_atom_Å": 0.17, "wavenumbers_cm-1": "1560i 314 333 423 481 582 792 1044 1119 1120 1401 2953", "structure_Å": "C1 0.00 0.00 0.59; H2 0.36 -0.48 1.51; N3 -1.06 0.91 0.72; H4 -2.41 0.89 0.77; Ta(s) 1.39 -0.41 -1.19; Ta(s) -1.97 -0.41 -0.83; Ta(s) 0.08 2.12 -0.50; N(s) -3.53 0.65 0.10"}}, "run_times": ["a search for a fragment's poses with the learned potential PET-MAD (100 atoms): 172 s on 16 vCPUs (AMD EPYC).", "a search for a step's saddles with the learned potential PET-MAD (100 atoms): 909 s on 16 vCPUs (AMD EPYC).", "rev-vdW-DF2 search for a saddle and its ends in our DFT code, with the learned potential PET-MAD choosing the steps (100 atoms): 1,512 s on 16 vCPUs (AMD EPYC).", "rev-vdW-DF2 relaxation of a slab in our DFT code (96 atoms): 72 s on 16 vCPUs (AMD EPYC).", "rev-vdW-DF2 single point on a slab in our DFT code, with a search for lower electronic states, 3 runs (96 to 100 atoms): 51 to 1,028 s each on 16 vCPUs (AMD EPYC, Intel Xeon).", "r²SCAN+rVV10 single point on a slab in our DFT code, with a search for lower electronic states, 2 runs (96 to 100 atoms): 309 to 514 s each on 16 vCPUs (AMD EPYC, Intel Xeon).", "optB88-vdW single point on a slab in our DFT code, with a search for lower electronic states, 2 runs (96 to 100 atoms): 78 to 90 s each on 16 vCPUs (AMD EPYC).", "RPBE single point on a slab in our DFT code, with a search for lower electronic states, 2 runs (96 to 100 atoms): 80 to 153 s each on 16 vCPUs (AMD EPYC, Intel Xeon).", "searches for saddles and their ends with a learned potential, and not DFT (100 atoms): 16 s on one shared H100.", "rev-vdW-DF2 force constants of an adsorbate by finite differences in our DFT code (100 atoms): 536 s on 16 vCPUs (AMD EPYC)."]}